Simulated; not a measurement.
{"formula": "FePd5Cu2", "space_group": "Fmm2", "property": "Bader charges", "method": {"name": "r²SCAN, with Bader's analysis of the density", "program": "our DFT code", "known_error": "In our tests on over 100 crystals, our DFT code's and VASP's mean charges of an element differed by 0.01 e in the median, and by about 0.3 e at most, in perchlorates, where our DFT code's match a calculation with all the electrons."}, "notes": ["Sites are numbered by element in the order of the structure's list, and are given only where an element's atoms differ by 0.05 e or more.", "A Bader charge is not an oxidation state: in a salt it's usually smaller, and in an alloy it also counts how the atoms share the space.", "Our own script averages the atoms' charges, and gives any maximum of the density on a bond between two like atoms of a non-metal or metalloid to those atoms.", "Electrons between the atoms, as in an electride, count as an atom's unless the density has a maximum there.", "The remaining notes are on the crystal's structure and ground state.", "r²SCAN puts the magnetic metals Cr, Fe and Co too low in energy beside many of their compounds, so one that has been made can seem unstable, most of all where that element is among its competing phases.", "r²SCAN can give a metal moments that are too large, or that the real one lacks, and can choose the wrong order."], "structure": {"cell": {"a": 5.543, "b": 8.827, "c": 9.107}, "sites": [["Fe", "4a", 0, 0, 0], ["Pd", "4a", 0, 0, 0.4983], ["Pd", "8b", 0.25, 0.25, 0.0618], ["Pd", "8d", 0.2498, 0, 0.7524], ["Cu", "8c", 0, 0.25, 0.3138]], "relaxed_in": "r²SCAN", "starting_structure": "a calculated one from the Alexandria database"}, "values": {"mean_charges_e": {"Fe": 0.81, "Pd": -0.26, "Cu": 0.24}, "charges_of_unlike_sites_e": {"Pd1": -0.19, "Pd2": -0.27, "Pd3": -0.28}, "mean_basin_volumes_Å3": {"Fe": 10.8, "Pd": 15.6, "Cu": 11.4}}, "ground_state": {"method": "r²SCAN", "program": "our DFT code", "energy_above_hull_meV_per_atom": 66, "magnetic_order": "ferromagnetic"}, "notes_on_the_results": {"notes": ["The remaining notes are on the crystal's structure and ground state.", "The crystal's relaxation began in space group Cm with 8 atoms in the primitive cell, and ended within 0.03 Å of the higher symmetry of space group Fmm2."]}, "run_times": {"this_property": ["Our DFT code, r²SCAN single point with Bader charges (8 atoms, 768 k-points, spin-polarised): 88 s on 16 vCPUs (AMD EPYC)."]}}